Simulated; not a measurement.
{"series": "Capture at the levels of Ca_Sn in rutile SnO₂", "what_changes": "the charge", "about": "These values are gathered from the members' own records, and the series may have further members that aren't given here. A pair of members is compared in the methods that have both. The methods disagree on it if two put it in opposite orders, each by more than any stated margin, and it's otherwise too close to tell if one is within that margin. Signs are counted likewise. A percentage is null where the mean size is within the margin. Agreement between methods doesn't show that they're right.", "quantities": [{"quantity": "the level above the valence band, in eV"}, {"quantity": "the mean of the two charges' relaxation energies, in eV", "methods_and_checks": ["DFT, in supercells of 120 to 224 sites, with the screened hybrid HSE06, r²SCAN with 1/ε∞ of exact exchange (DD-r²SCAN), the middle-range hybrid HISS and plain r²SCAN. Each has its own band edges and its own curves, along the line between the two charges' minima. A small v is a vacancy. These missed their lab check: 20 in HSE06, mostly in GaN, were too large by 0.17 eV on average (53% of their mean), as an offset and not a factor, though changes within a host were good to 28%."], "members": [{"member": "(+1/0)", "note": "Its own record has further notes. HSE06's and DD-r²SCAN's rest on an extended curve.", "HSE06": 1.09, "DD-r²SCAN": 1.25, "HISS": 1.36, "r²SCAN": 0.35}, {"member": "(0/-1)", "note": "Its own record has further notes. HSE06's rests on an extended curve.", "HSE06": 1.13, "DD-r²SCAN": 1.29, "HISS": 1.4, "r²SCAN": 0.34}, {"member": "(-1/-2)", "note": "Its own record has further notes.", "HSE06": 1.04, "DD-r²SCAN": 1.25, "HISS": 1.38, "r²SCAN": 0.34}], "agreement": {"margin": 0.03, "all methods": {"on_each_member's_sign": {"agree": 3, "disagree": 0}, "on_each_pair's_order": {"agree": 0, "disagree": 0, "too_close_to_tell": 3}}, "DD-r²SCAN against HSE06": {"on_each_member's_sign": {"agree": 3, "disagree": 0}, "on_each_pair's_order": {"disagree": 0}, "mean_difference": 0.177, "mean_absolute_difference_as_percent_of_the_mean_size": 16.3, "mean_absolute_difference_in_changes_between_members_as_percent_of_their_mean_size": 55.6}, "HISS against HSE06": {"on_each_member's_sign": {"agree": 3, "disagree": 0}, "on_each_pair's_order": {"disagree": 0}, "mean_difference": 0.293, "mean_absolute_difference_as_percent_of_the_mean_size": 27.0, "mean_absolute_difference_in_changes_between_members_as_percent_of_their_mean_size": 77.8}, "r²SCAN against HSE06": {"on_each_member's_sign": {"agree": 3, "disagree": 0}, "on_each_pair's_order": {"agree": 0, "disagree": 0, "too_close_to_tell": 3}, "mean_difference": -0.743, "mean_absolute_difference_as_percent_of_the_mean_size": 68.4, "mean_absolute_difference_in_changes_between_members_as_percent_of_their_mean_size": 100.0}}}, {"quantity": "the classical barrier to capturing an electron, in eV, where the level is in the gap and the curves give one under 2.5", "methods_and_checks": ["DFT, in supercells of 120 to 224 sites, with the screened hybrid HSE06, r²SCAN with 1/ε∞ of exact exchange (DD-r²SCAN), the middle-range hybrid HISS and plain r²SCAN. Each has its own band edges and its own curves, along the line between the two charges' minima. A small v is a vacancy. These missed their lab check: half of 16 in HSE06 were 0.12 to 2.3 eV where the measured activation energy is under 0.09, so a high one doesn't show that the real capture is slow."], "members": [{"member": "(+1/0)", "note": "Its own record has further notes. HSE06's is 0.4 to 0.6, by where the extension begins. DD-r²SCAN's and HISS's rest on an extended curve. In HSE06 the range of the electron's barrier includes an extension from a point at which two orbitals seem to mix, which tends to be too high."}, {"member": "(0/-1)", "note": "Its own record has further notes. HSE06's, DD-r²SCAN's and HISS's rest on an extended curve.", "HSE06": 0.09}, {"member": "(-1/-2)", "note": "Its own record has further notes.", "HSE06": 0.03}]}, {"quantity": "the classical barrier to capturing a hole, in eV, where the level is in the gap and the curves give one under 2.5", "methods_and_checks": ["DFT, in supercells of 120 to 224 sites, with the screened hybrid HSE06, r²SCAN with 1/ε∞ of exact exchange (DD-r²SCAN), the middle-range hybrid HISS and plain r²SCAN. Each has its own band edges and its own curves, along the line between the two charges' minima. A small v is a vacancy. These missed their lab check: half of 16 in HSE06 were 0.12 to 2.3 eV where the measured activation energy is under 0.09, so a high one doesn't show that the real capture is slow."], "members": [{"member": "(+1/0)", "note": "Its own record has further notes. HSE06's and DD-r²SCAN's rest on an extended curve.", "DD-r²SCAN": 0.01, "HISS": 0.03}, {"member": "(0/-1)", "note": "Its own record has further notes. HSE06's, DD-r²SCAN's and HISS's rest on an extended curve.", "HSE06": 0.01, "DD-r²SCAN": 0.02, "HISS": 0.01, "r²SCAN": 0.06}, {"member": "(-1/-2)", "note": "Its own record has further notes. HSE06's, DD-r²SCAN's, HISS's and r²SCAN's rest on an extended curve.", "HSE06": 0.0, "DD-r²SCAN": 0.08, "HISS": 0.05, "r²SCAN": 0.02}]}]}